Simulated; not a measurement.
{"formula": "Mn4Co8GaSi3", "space_group": "R-3m", "property": "electric field gradients and quadrupole couplings", "method": {"name": "r²SCAN", "program": "dft", "known_error": "In our tests on 74 crystals, none a known magnet or with a U, 83 quadrupole couplings lay typically 10% from the measured ones, but small ones can be far off, and in four salts with nearly degenerate d orbitals Fe's Mössbauer splittings were mostly 1.6 to 3 times too large."}, "notes": ["The gradients are for atoms at rest. Vzz is the tensor's principal value of largest size. A coupling is the size of eQVzz/h, for the isotope's tabulated quadrupole moment Q (Stone, IAEA, INDC(NDS)-0833, 2021). A site's number counts its element's sites in the structure's order.", "The gradients are those of the magnetic state, whose order, uneven filling of the orbitals or slight distortion can give a site a gradient or an asymmetry that the structure's symmetry forbids. Where it makes a site's atoms differ, the largest is given. An NQR line leaves out the hyperfine field of that order, which would split it.", "The remaining notes are on the crystal's structure and ground state.", "r²SCAN can give a metal moments that are too large, or that the real one lacks, and can choose the wrong order."], "structure": {"cell": {"a": 3.962, "c": 38.84}, "sites": [["Mn", "6c", 0, 0, 0.1254], ["Mn", "6c", 0, 0, 0.3751], ["Co", "6c", 0, 0, 0.0642], ["Co", "6c", 0, 0, 0.1875], ["Co", "6c", 0, 0, 0.3109], ["Co", "6c", 0, 0, 0.4379], ["Ga", "3a", 0, 0, 0], ["Si", "3b", 0, 0, 0.5], ["Si", "6c", 0, 0, 0.2498]], "relaxed_in": "r²SCAN", "starting_structure": "a calculated one, made by putting other elements into a structure from the Materials Project or the Crystallography Open Database and relaxing it with the learned potential PET-OMat"}, "values": {"sites": {"Mn1": {"Vzz_1e21_V_per_m2": -0.31, "asymmetry": 0.0, "isotope": "55Mn", "quadrupole_coupling_size_MHz": 2.49, "highest_NQR_line_MHz": 0.748}, "Mn2": {"Vzz_1e21_V_per_m2": 0.4, "asymmetry": 0.0, "isotope": "55Mn", "quadrupole_coupling_size_MHz": 3.16, "highest_NQR_line_MHz": 0.947}, "Co1": {"Vzz_1e21_V_per_m2": -0.49, "asymmetry": 0.0, "isotope": "59Co", "quadrupole_coupling_size_MHz": 4.93, "highest_NQR_line_MHz": 1.06}, "Co2": {"Vzz_1e21_V_per_m2": -0.06, "asymmetry": 0.0, "isotope": "59Co", "quadrupole_coupling_size_MHz": 0.56, "highest_NQR_line_MHz": 0.12}, "Co3": {"Vzz_1e21_V_per_m2": 0.53, "asymmetry": 0.0, "isotope": "59Co", "quadrupole_coupling_size_MHz": 5.42, "highest_NQR_line_MHz": 1.16}, "Co4": {"Vzz_1e21_V_per_m2": -0.16, "asymmetry": 0.0, "isotope": "59Co", "quadrupole_coupling_size_MHz": 1.65, "highest_NQR_line_MHz": 0.353}, "Ga": {"Vzz_1e21_V_per_m2": 0.7, "asymmetry": 0.0, "Vzz_axis": "along c (towards a neighbouring Co)", "isotope": "69Ga", "quadrupole_coupling_size_MHz": 2.9, "highest_NQR_line_MHz": 1.45}, "Si1": {"Vzz_1e21_V_per_m2": -0.27, "asymmetry": 0.0}, "Si2": {"Vzz_1e21_V_per_m2": -0.2, "asymmetry": 0.0}}}, "ground_state": {"method": "r²SCAN", "program": "dft", "energy_above_hull_meV_per_atom": 0, "magnetic_order": "ferromagnetic"}, "notes_on_the_results": {"notes": ["By Löwdin's projections, Ga's p orbital along the axis of Vzz holds 0.97 electrons, and the two across it 0.96 each on average. These counts move charge from anions to cations, so they compare only between sites with like neighbours, and to about 0.03 electron. In our tests an imbalance of under 0.2 electron followed the gradient poorly.", "At Mn1, Mn2, Co1, Co2, Co3, Co4, Si1 and Si2, a coarser mesh of k-points may change the gradient by up to a quarter, or by 0.04 × 10²¹ V/m² where it is small."]}, "run_times": {"this_property": ["r²SCAN single point with electric field gradients, 2 runs (16 atoms, spin-polarised): 36 s (675 k-points) and 52 s (1,024 k-points) on 16 vCPUs (AMD EPYC).", "r²SCAN single point (16 atoms, 1,352 k-points, spin-polarised): 1.8 min on 16 vCPUs (AMD EPYC).", "Together these used 52 vCPU-minutes."]}}